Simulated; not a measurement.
{"formula": "ScV2Ga4", "space_group": "I4/mmm", "property": "phonon spectrum", "method": {"name": "harmonic phonons by finite displacements in r²SCAN", "program": "The DFT code for the forces and phonopy 4.13 for the interpolation, with our own scripts for the force constants and sums", "known_error": "In our tests on crystals that r²SCAN makes magnetic metals, the highest optical frequency at Γ, without any longitudinal shift, was typically 4% from the measured one and at worst 19% (12 crystals), but it gave a stable ferromagnet (hcp Co) a large imaginary mode in two programs."}, "notes": ["The force constants are from frozen waves at 9 distinct wavevectors, on a superlattice that is at least 16 Å across.", "The electrons are smeared by 0.15 eV, which weakens any anomaly that comes from the Fermi surface.", "The sums over the modes are given whether or not the crystal survives to each temperature, and leave out anharmonicity, thermal expansion, the electrons' part and the spins' part.", "The k-points can move a metal's low modes far: in our tests a denser mesh raised one by half in one metal, and made a large imaginary one real in another.", "An instability that the Fermi surface causes between the calculated wavevectors could be missed, as could a weak one to a uniform strain.", "The Debye temperature is that of a Debye spectrum with the same mean frequency, and can lie far from the usual one, which rests on the sound waves.", "The dispersion's lines are in the reciprocal axes of the conventional cell, and run from Γ up to the wave that doubles the primitive cell. A point with * is interpolated, which is least sure for the lowest branches, and can make a real mode imaginary.", "Wavevectors q are in the reciprocal axes of the conventional cell. After ≡ comes the shortest equivalent one."], "caution": "The crystal's structure or ground state is in some doubt; see the notes after the results.", "values": {"has_imaginary_modes": false, "highest_frequency_cm-1": 299, "optical_frequencies_at_gamma_cm-1": [110, 137, 141, 141, 142, 142, 144, 176, 196, 204, 206, 253, 253, 280, 280, 282, 282, 298], "frequencies_at_zone_boundary_cm-1": {"q = (1/2, 0, 1/2)": [81, 106, 120, 122, 130, 134, 136, 159, 162, 166, 195, 197, 201, 235, 246, 248, 252, 264, 266, 275, 285], "q = (1/2, 1/2, 0)": [87, 87, 104, 106, 115, 119, 139, 159, 166, 195, 196, 201, 201, 203, 223, 232, 253, 258, 280, 283, 283], "q = (0, 0, 1) ≡ (1, 0, 0)": [106, 106, 111, 111, 126, 128, 168, 173, 176, 199, 206, 210, 210, 225, 236, 236, 240, 240, 257, 266, 266]}, "dispersion_cm-1": {"(ζ, 0, 0)": {"ζ = 0": [0, 0, 0, 110, 137, 141, 141, 142, 142, 144, 176, 196, 204, 206, 253, 253, 280, 280, 282, 282, 298], "ζ = 1/4*": [44, 53, 70, 110, 112, 131, 145, 149, 153, 162, 184, 189, 200, 204, 252, 260, 272, 274, 276, 278, 294], "ζ = 1/2": [80, 85, 108, 113, 122, 133, 152, 155, 162, 166, 172, 202, 204, 209, 251, 258, 261, 262, 265, 268, 283], "ζ = 3/4*": [97, 101, 107, 125, 126, 132, 163, 166, 170, 180, 195, 199, 209, 218, 244, 246, 247, 253, 261, 265, 269], "ζ = 1": [106, 106, 111, 111, 126, 128, 168, 173, 176, 199, 206, 210, 210, 225, 236, 236, 240, 240, 257, 266, 266]}, "(ζ, ζ, 0)": {"ζ = 0": [0, 0, 0, 110, 137, 141, 141, 142, 142, 144, 176, 196, 204, 206, 253, 253, 280, 280, 282, 282, 298], "ζ = 1/8*": [27, 32, 57, 110, 122, 135, 138, 143, 151, 163, 179, 197, 197, 204, 253, 256, 273, 277, 280, 282, 296], "ζ = 1/4*": [52, 59, 101, 109, 121, 126, 129, 146, 158, 180, 185, 188, 199, 204, 253, 255, 260, 263, 280, 281, 291], "ζ = 3/8*": [74, 78, 107, 110, 116, 121, 143, 153, 164, 175, 192, 201, 202, 205, 234, 243, 253, 259, 280, 281, 286], "ζ = 1/2": [87, 87, 104, 106, 115, 119, 139, 159, 166, 195, 196, 201, 201, 203, 223, 232, 253, 258, 280, 283, 283]}, "(0, 0, ζ)": {"ζ = 0": [0, 0, 0, 110, 137, 141, 141, 142, 142, 144, 176, 196, 204, 206, 253, 253, 280, 280, 282, 282, 298], "ζ = 1/4*": [57, 57, 78, 114, 135, 135, 141, 143, 143, 146, 175, 198, 208, 222, 254, 254, 272, 272, 278, 278, 298], "ζ = 1/2": [89, 89, 120, 121, 126, 126, 151, 154, 162, 162, 174, 196, 210, 251, 251, 257, 257, 260, 270, 270, 287], "ζ = 3/4*": [105, 105, 114, 114, 124, 127, 162, 168, 174, 191, 191, 192, 208, 236, 236, 249, 249, 254, 266, 266, 268], "ζ = 1": [106, 106, 111, 111, 126, 128, 168, 173, 176, 199, 206, 210, 210, 225, 236, 236, 240, 240, 257, 266, 266]}}, "density_of_states": {"bin_width_cm-1": 20, "percent_of_modes": [0, 0, 1, 2, 6, 11, 10, 11, 7, 9, 8, 4, 13, 14, 4]}, "mean_frequency_cm-1": 187, "mean_frequency_by_element_cm-1": {"Sc": 192, "V": 231, "Ga": 165}, "debye_temperature_of_the_mean_frequency_K": 360, "widest_gap_cm-1": 0, "zero_point_energy_meV_per_atom": 34.9, "vibrational_free_energy_meV_per_atom": {"50 K": 35, "100 K": 32, "200 K": 16, "298 K": -10, "600 K": -133, "1000 K": -356}, "vibrational_entropy_J_per_K_mol_atoms": {"50 K": 2.0, "100 K": 8.6, "200 K": 21.2, "298 K": 30.1, "600 K": 46.8, "1000 K": 59.4}, "isochoric_heat_capacity_J_per_K_mol_atoms": {"50 K": 5.2, "100 K": 14.2, "200 K": 21.2, "298 K": 23.2, "600 K": 24.5, "1000 K": 24.8}, "isochoric_specific_heat_at_298_K_J_per_g_K": 0.381, "mean_on_site_force_constant_N_per_m": {"Sc": 109, "V": 168, "Ga": 125}, "rms_displacement_along_one_axis_at_298_K_Å": {"Sc": 0.085, "V": 0.064, "Ga": 0.078}, "rms_displacement_along_one_axis_at_0_K_Å": {"Sc": 0.048, "V": 0.04, "Ga": 0.041}, "rms_displacement_by_axis_at_298_K_Å": {"Sc": {"c": 0.092, "perpendicular to c": 0.081}, "V": {"c": 0.063, "perpendicular to c": 0.065}, "Ga": {"c": 0.087, "perpendicular to c": 0.073}}}, "structure": {"cell": {"a": 6.468, "c": 5.24}, "sites": [["Sc", "2a", 0, 0, 0], ["V", "4d", 0, 0.5, 0.25], ["Ga", "8h", 0.301, 0.301, 0]], "relaxed_in": "r²SCAN", "starting_structure": "a calculated one from the Materials Project"}, "ground_state": {"method": "r²SCAN", "program": "dft", "energy_above_hull_meV_per_atom": 0, "magnetic_order": "antiferromagnetic"}, "notes_on_the_results": {"notes": ["The zone's boundary is listed only where a wave doubles the cell. The softest mode there has 79% of its kinetic energy on Ga and 20% on Sc, and moves the atoms mostly perpendicular to c. Sc moves furthest.", "The spectrum has no gap wider than 6 cm⁻¹.", "The forces are those of its calculated antiferromagnetic order at 0 K.", "The remaining notes are on the crystal's structure and ground state.", "Only some starts reach its moments, and DFT often gives such a metal moments that the real one lacks, so this one's may not be real."]}, "run_times": {"this_property": ["r²SCAN single point, 40 runs (spin-polarised): from 21 s (14 atoms, 432 k-points) to 9.9 min (56 atoms, 108 k-points) on 16 vCPUs (AMD EPYC), summing to 3.1 h.", "phonopy, phonon spectrum and thermal properties from given force constants (7 atoms): 2 s on 4 vCPUs (AMD EPYC).", "phonopy, phonon density of states from given force constants (7 atoms): 2 s on 4 vCPUs (AMD EPYC).", "phonopy, phonon dispersion from given force constants (7 atoms): 2 s on 4 vCPUs (AMD EPYC).", "Together these used 50 vCPU-hours."]}}